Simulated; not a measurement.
{"formula": "Ca(NH2)2", "space_group": "P2_1/c", "property": "orbital make-up of the electronic states", "method": {"name": "r²SCAN, with Löwdin's projections of the states", "program": "our DFT code", "known_error": "In our tests on 61 crystals, our DFT code and VASP agreed within 0.05 eV on a centre and 1 point on a share nine times in ten, but another choice of orbitals often changes a share by 10 to 60% of itself, and typically moves a centre by 0.1 eV, or by 0.3 for an early metal's d and 0.7 for a metal's p."}, "notes": ["Our DFT code projects the states on free atoms' orbitals, made orthogonal by Löwdin's method, and our own script averages over energy, so counts and shares are approximate.", "A shell's centre is the mean energy of the middle 80% of its filled states, over all its element's atoms, and its marks are the means around their 10% and 90% points. Its count includes its share of the bonds, so a formally empty shell has one too.", "What a shell has below the lowest energy that is counted, as in the 2s bands of N, O and F, is left out, so its count can be short.", "Energies are from the valence-band top, and states are counted down to −12 eV. A shell may have gaps between its marks, so its centre is a mean and needn't be a level. Weight in a distant band can pull a mark far out, and the centre too.", "The shares of the highest filled and the lowest empty state are means over any states that are degenerate with them. Those within 0.3 eV can differ, since a flatter band nearby can outweigh that state.", "The empty d shell of Ca is projected on for the shares, and not for the counts.", "The d shell of Ca is wide enough to take in part of the neighbours' states, so its weight in the filled states can be too high.", "The remaining notes are on the crystal's structure and ground state.", "The gap in r²SCAN is typically 20 to 30% too narrow, by our tests."], "caution": "Some of these results are doubtful; see the notes after them.", "structure": {"cell": {"a": 6.344, "b": 7.196, "c": 6.263, "beta": 110.01}, "sites": [["Ca", "4e", 0.2501, 0.122, 0.0024], ["N", "4e", 0.0045, 0.643, 0.2778], ["N", "4e", 0.4729, 0.1144, 0.7512], ["H", "4e", 0.0396, 0.5922, 0.1415], ["H", "4e", 0.1266, 0.7407, 0.3429], ["H", "4e", 0.3909, 0.6838, 0.7603], ["H", "4e", 0.4279, 0.0275, 0.6139]], "relaxed_in": "r²SCAN", "starting_structure": "a calculated one from the Materials Project"}, "values": {"filled_shells": {"N 2p": {"electrons_per_atom": 4.5, "centre_eV": -2.67, "lower_mark_eV": -6.2, "upper_mark_eV": -0.5}, "H 1s": {"electrons_per_atom": 0.4, "centre_eV": -5.8, "lower_mark_eV": -6.6, "upper_mark_eV": -3.3}}, "shares_within_0.3_eV_of_the_valence_band_top_percent": {"N 2p": 93, "Ca 3d": 4, "the rest": 3}, "shares_within_0.3_eV_of_the_conduction_band_bottom_percent": {"H 1s": 26, "N 2p": 8, "Ca 3d": 1, "the rest": 65}, "shares_of_the_highest_filled_state_percent": {"N 2p": 96, "Ca 3d": 1, "the rest": 3}, "shares_of_the_lowest_empty_state_percent": {"H 1s": 25, "N 2p": 6, "the rest": 69}}, "ground_state": {"method": "r²SCAN", "program": "our DFT code", "energy_above_hull_meV_per_atom": 0, "magnetic_order": "none"}, "notes_on_the_results": {"notes": ["The rest of the states lies in shells that aren't named, such as most elements' outer s, or in no orbital, as between the atoms. At the conduction-band bottom it is so large that the named shells are a poor description. Most metals' empty p shells aren't projected on, so their neighbours' counts and shares take in part of that weight."]}, "run_times": {"this_property": ["Our DFT code, r²SCAN single point with density of states, 2 runs (28 atoms, 100 k-points, 800-point k-mesh for the density of states): 29 s each on 16 vCPUs (AMD EPYC).", "Of these, the runs added for the analysis of the shells (methods run: r²SCAN) used 7.7 vCPU-minutes.", "Of these, the runs added for the analysis of the band edges (methods run: r²SCAN) used 7.7 vCPU-minutes.", "A calculation may also rest on runs that weren't added for it."]}}